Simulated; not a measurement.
{"formula": "Y2ScZn2", "space_group": "Immm", "property": "magnetic ground state among collinear orders", "method": {"name": "r²SCAN", "program": "dft", "known_error": "On metals with no moment on V to Ni or in an f shell in our tests, it told rightly whether a magnet has a net moment or is an antiferromagnet in 4 of 7, gave moments to 7 of 18 that have no magnetic order, and made weak magnets' moments several times too large. Its competing phases and elements may have used any of our builds. Put on one zero, their energies agreed within 0.13 meV per atom in nine of ten, but about one magnetic run in fifty ended in another state."}, "notes": ["The moments are spins alone, and a site's is that within a sphere whose radius is about 0.4 of its atom's shortest bond.", "The polarisation is averaged over about 0.1 eV.", "r²SCAN can give a metal moments that are too large, or that the real one lacks, and can choose the wrong order."], "caution": "Some of these results are doubtful; see the notes after them.", "values": {"magnetic_order": "ferromagnetic", "kind_of_order_is_decided_in_this_method": true, "net_moment_μB_per_formula_unit": 1.17, "magnetisation_T": 0.11, "site_moments_μB": {"Y": 0.14, "Sc": 0.22}, "spin_polarisation_at_fermi_level_percent": 22, "list_of_orders": [{"order": "parallel spins", "energy_meV_per_magnetic_atom": 0}, {"order": "spins opposed in none of the Sc–Y pairs at 3.80 Å, half of the Sc–Sc pairs at 3.86 Å and half at 6.49 Å", "energy_meV_per_magnetic_atom": 9.9}, {"order": "spins opposed in all of the Sc–Sc pairs at 3.86 Å and all at 6.49 Å (no moment on Y)", "energy_meV_per_magnetic_atom": 10.8}]}, "structure": {"cell": {"a": 3.841, "b": 6.516, "c": 9.654}, "sites": [["Y", "4i", 0, 0, 0.2943], ["Sc", "2b", 0, 0.5, 0.5], ["Zn", "4g", 0, 0.3006, 0]], "relaxed_in": "r²SCAN", "starting_structure": "a calculated one from the Alexandria database"}, "ground_state": {"method": "r²SCAN", "program": "dft", "energy_above_hull_meV_per_atom": 77}, "notes_on_the_results": {"notes": ["By their coarse meshes of k-points, the list's energies can be several meV off.", "This is the lowest state found from seven collinear starts. The list's distances and energies, per Y or Sc atom, are from rougher runs with fewer k-points, on the structure relaxed from parallel spins. With the two compared states relaxed and with the full k-points, the best other state (spins opposed in all of the Sc–Sc pairs at 3.86 Å and all at 6.49 Å) lies 9.5 meV per Y or Sc atom higher. The list leaves out further states, from +16.0 up."]}}